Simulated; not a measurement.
{"formula": "Mg2Pt2Zn3", "space_group": "C2/m", "property": "plasma frequency and Fermi velocity", "method": {"name": "r²SCAN", "program": "The DFT code and BoltzTraP2 26.3.1", "known_error": "In our tests on 28 metals, its plasma frequencies missed the measured ones by 13% in the median and were mostly too high, most of all in the magnets Fe and FeSn, at 1.7 and 2.6 times the measured."}, "notes": ["BoltzTraP2 interpolated the bands from 1513 irreducible k-points. The sums over the Fermi surface are at 300 K, without spin–orbit coupling. The plasma frequency is Drude's, unscreened. All electrons are taken to have one mean free path λ, which isn't calculated. Correlations that make electrons heavier are left out."], "values": {"plasma_frequency_eV": 5.66, "rms_fermi_velocity_1e5_m_per_s": 9.06, "resistivity_times_mean_free_path_1e-16_ohm_m2": 14.5, "lowest_plasma_frequency_eV": 4.44, "highest_plasma_frequency_eV": 6.85, "resistivity_times_mean_free_path_along_best_axis_1e-16_ohm_m2": 10.3, "resistivity_times_mean_free_path_along_worst_axis_1e-16_ohm_m2": 21.9}, "structure": {"cell": {"a": 9.035, "b": 3.777, "c": 6.209, "beta": 95.56}, "sites": [["Mg", "4i", 0.1363, 0, 0.4267], ["Pt", "4i", 0.4206, 0, 0.2658], ["Zn", "2a", 0, 0, 0], ["Zn", "4i", 0.2847, 0, 0.8672]], "relaxed_in": "r²SCAN", "starting_structure": "a calculated one from the Alexandria database"}, "ground_state": {"method": "r²SCAN", "program": "dft", "energy_above_hull_meV_per_atom": 48, "magnetic_order": "none"}, "notes_on_the_results": {"notes": ["The plasma frequency is 6.85 eV along b, 5.43 at 2° from [10−1] and 4.44 at 23° from [101], with a root mean square of 5.66. On their own k-mesh, these sums have 0.22 states per eV and atom at the Fermi level.", "The resistivity times λ is 10.3 × 10⁻¹⁶ Ω m² along b, 15.6 at 5° from [10−1] and 21.9 at 26° from [101], with a harmonic mean of 14.5.", "The remaining notes are on the crystal's structure and ground state.", "Another structure of this formula, one from Alexandria in space group C2/m too but with its atoms arranged differently, lies 11 meV per atom below the crystal."]}, "run_times": {"this_property": ["r²SCAN single point with band energies, 5 runs (7 atoms, 480 k-points): from 7 s (bands at 208 k-points) to 17 s (bands at 1,513 k-points) on 16 vCPUs (AMD EPYC), summing to 55 s.", "BoltzTraP2, band interpolation and Boltzmann transport, 3 runs (7 atoms, 5 bands): from 11 s (208 irreducible k-points) to 19 s (1,513 irreducible k-points) on 4 vCPUs (Intel Xeon), summing to 44 s.", "Together these used 18 vCPU-minutes."]}}